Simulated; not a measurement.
{"formula": "GeO2", "space_group": "P4_2/mnm", "property": "relaxed structure and ground state", "method": {"name": "B3LYP", "program": "dft", "in_general": "The crystal is relaxed with density functional theory in a plane-wave PAW code, using B3LYP, a hybrid functional that was fitted to molecules, with a fifth of exact exchange, with spin. DFT starts from a learned potential's guess (PET-MAD or PET-OMat) where that lies near the starting structure, and from the starting structure too where the guess goes far. A few collinear magnetic orders are tried wherever a moment survives, and the relaxation keeps the starting symmetry unless such an order lowers it. All this is at 0 K, for perfectly ordered crystals, without zero-point energy, spin–orbit coupling, a Hubbard U or long-range dispersion forces. Here r²SCAN relaxes each crystal first and searches its magnetic orders. B3LYP then relaxes it again on a coarser k-mesh, and its energy is corrected to the usual mesh by the change that r²SCAN shows between the two. In HSE06, where we tested it, that leaves an error of about 2 meV per atom in an insulator, and up to 20 in a metal. Where both functionals give a crystal no moments and a gap of over 0.15 eV, and r²SCAN shows that the coarser mesh displaces its structure, that is corrected in the same way."}, "structure": {"cell": {"a": 4.452, "c": 2.883}, "sites": [["Ge", "2a", 0, 0, 0], ["O", "4f", 0.307, 0.307, 0]], "relaxed_in": "B3LYP", "starting_structure": "a measured one from the Crystallography Open Database", "before_relaxation": {"space_group": "P4_2/mnm", "cell": {"a": 4.397, "c": 2.863}, "sites": [["Ge", "2a", 0, 0, 0], ["O", "4f", 0.3063, 0.3063, 0]]}}, "values": {"volume_Å3_per_atom": 9.53, "density_g_per_cm3": 6.08, "formation_energy_eV_per_atom": -1.644, "band_gap_eV": 3.65, "least_direct_gap_eV": 3.65, "magnetic_order": "none"}, "measured": ["Measured at an unlisted temperature: a = 4.397 Å and c = 2.863 Å (Haines et al., Physics and Chemistry of Minerals, 2000; COD 9006849). The relaxed volume is 3.2% larger. In the measured cell, the relaxed fractional coordinates put every atom within 0.01 Å of its measured place."], "notes_on_the_results": {"notes": ["Relaxed GeO₂: space group P4_2/mnm, 6 atoms in the primitive cell, 9.53 Å³ per atom, 6.08 g/cm³", "Neighbours: Ge has 6 O (4 at 1.89 and 2 at 1.93 Å) [GeO₆ octahedron, angles 80 to 100°]. O has 3 Ge (2 at 1.89 and 1 at 1.93 Å). The shortest Ge–Ge distance is 2.88 Å.", "Formation energy: −1.644 eV per atom, from Ge (space group Fd-3m) and O₂ molecules.", "Magnetism: no moments.", "r²SCAN had relaxed the crystal to 9.31 Å³ per atom.", "Band gap (B3LYP): 3.65 eV, direct, at Γ. On this structure r²SCAN's gap is 2.23 eV, and direct."]}, "run_times": {"this_calculation": ["r²SCAN single point, 4 runs (6 atoms): from 2 s (648 k-points) to 9 s (160 k-points, spin-polarised) on 4 vCPUs, summing to 18 s.", "r²SCAN relaxation (6 atoms, 160 k-points, 5 steps): 5 s on 4 vCPUs (AMD EPYC).", "B3LYP relaxation (6 atoms, 108 k-points, 6 steps): 33 s on 16 vCPUs (AMD EPYC).", "r²SCAN single point with band energies, 2 runs (6 atoms, 144 k-points): 1 s (bands at 3 k-points) and 3 s (bands at 118 k-points) on 4 vCPUs (AMD EPYC).", "B3LYP single point (6 atoms, 200 k-points): 15 s on 16 vCPUs (AMD EPYC).", "Together these used 15 vCPU-minutes."]}}